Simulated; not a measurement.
{"formula": "CsPbI2Br", "space_group": "Pnma", "property": "relaxed structure and ground state", "method": {"name": "SCAN", "program": "VASP 6.6.1", "in_general": "The crystal is relaxed with density functional theory in VASP, a plane-wave PAW code, using SCAN, a meta-GGA functional, with spin. DFT starts from a learned potential's guess (PET-MAD or PET-OMat) where that lies near the starting structure, and from the starting structure too where the guess goes far. A few collinear magnetic orders are tried wherever a moment survives, and the relaxation keeps the starting symmetry unless such an order lowers it. All this is at 0 K, for perfectly ordered crystals, without zero-point energy, spin–orbit coupling, a Hubbard U or long-range dispersion forces. VASP gives the energies, forces and stresses, and our own optimiser moves the atoms and the cell, with the stress corrected for the finite cutoff.", "caveats": ["Spin–orbit coupling, which is left out, may narrow this gap. In our tests on 186 insulators with lead, pooled over methods from PBE and r²SCAN to hybrids and G₀W₀, it took 0.3 eV off the gap in the median, and up to 1.4.", "The real perovskite has I and Br mixed. This is an ordered model of it."]}, "structure": {"cell": {"a": 8.98, "b": 11.668, "c": 8.671}, "sites": [["Cs", "4c", 0.0742, 0.25, 0.5079], ["Pb", "4a", 0, 0, 0], ["I", "8d", 0.2067, 0.5462, 0.7037], ["Br", "4c", 0.4795, 0.25, 0.5824]], "relaxed_in": "SCAN", "starting_structure": "a guess, made by putting Br on a third of the I sites of the black orthorhombic CsPbI3 from the Crystallography Open Database", "before_relaxation": {"space_group": "Pnma", "cell": {"a": 8.708, "b": 12.264, "c": 8.427}, "sites": [["Cs", "4c", 0.0616, 0.25, 0.4799], ["Pb", "4a", 0, 0, 0], ["I", "8d", 0.1987, 0.5327, 0.6955], ["Br", "4c", 0.497, 0.25, 0.5646]]}}, "values": {"volume_Å3_per_atom": 45.43, "density_g_per_cm3": 4.93, "formation_energy_eV_per_atom": -1.219, "band_gap_eV": 2.02, "least_direct_gap_eV": 2.02, "magnetic_order": "none"}, "notes_on_the_results": {"notes": ["Relaxed CsPbI₂Br: space group Pnma, 20 atoms in the primitive cell, 45.43 Å³ per atom, 4.93 g/cm³", "Neighbours: Cs has 2 Br at 3.65 and 3.70 Å and 6 I (2 at 3.92, 2 at 4.03 and 2 at 4.06 Å). Pb has 2 Br at 3.01 Å and 4 I (2 at 3.21 and 2 at 3.22 Å) [PbBr₂I₄ octahedron]. I has 2 Pb at 3.21 and 3.22 Å (152° apart) and 3 Cs (1 at 3.92, 1 at 4.03 and 1 at 4.06 Å). Br has 2 Pb at 3.01 Å (152° apart) and 2 Cs at 3.65 and 3.70 Å.", "DFT ends in this structure both from the starting structure and from a learned potential's guess.", "Formation energy: −1.219 eV per atom, from bcc Cs (space group Im-3m), fcc Pb (space group Fm-3m), solid I₂ (space group Cmce) and solid Br₂ (space group Cmce).", "Magnetism: no moments survive from a start with parallel spins.", "Band gap (SCAN): 2.02 eV, direct, at Γ. Spin–orbit coupling, which is left out, may narrow this gap. In our tests on 186 insulators with lead, pooled over methods from PBE and r²SCAN to hybrids and G₀W₀, it took 0.3 eV off the gap in the median, and up to 1.4."]}, "run_times": {"this_calculation": ["The learned potential PET-MAD, first guess at the structure, which DFT may not use (20 atoms): 11 s on 4 vCPUs (AMD EPYC).", "VASP, SCAN single point, 2 runs (20 atoms, 8 k-points, spin-polarised, light settings): 14 min each on 4 vCPUs (AMD EPYC).", "The learned potential PET-OMat, finite-difference Hessian to precondition DFT's relaxation, 3 runs (20 atoms): 9 to 13 s each on 4 vCPUs (AMD EPYC), summing to 31 s.", "VASP, SCAN relaxation, 3 runs (20 atoms): from 13 min (24 k-points, 3 steps) to 17 min (4 k-points, 9 steps) on 16 vCPUs, summing to 42 min.", "VASP, SCAN single point with band energies (20 atoms, 18 k-points, bands at 51 k-points): 21 min on 16 vCPUs (AMD EPYC).", "Together these used 19 vCPU-hours."]}}